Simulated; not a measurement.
{"formula": "Ni3Pt", "space_group": "C2/m", "property": "Bader charges", "method": {"name": "r²SCAN, with Bader's analysis of the density", "program": "our DFT code", "known_error": "In our tests on over 100 crystals, our DFT code's and VASP's mean charges of an element differed by 0.01 e in the median, and by about 0.3 e at most, in perchlorates, where our DFT code's match a calculation with all the electrons."}, "notes": ["A Bader charge is not an oxidation state: in a salt it's usually smaller, and in an alloy it also counts how the atoms share the space.", "Our own script averages the atoms' charges, and gives any maximum of the density on a bond between two like atoms of a non-metal or metalloid to those atoms.", "Electrons between the atoms, as in an electride, count as an atom's unless the density has a maximum there.", "The values leave out spin–orbit coupling.", "The remaining notes are on the crystal's structure and ground state.", "r²SCAN can give a metal moments that are too large, or that the real one lacks, and can choose the wrong order."], "values": {"mean_charges_e": {"Ni": 0.2, "Pt": -0.59}, "mean_basin_volumes_Å3": {"Ni": 10.6, "Pt": 16.3}}, "structure": {"cell": {"a": 8.464, "b": 2.628, "c": 4.399, "beta": 100.93}, "sites": [["Ni", "2a", 0, 0, 0], ["Ni", "4i", 0.2524, 0, 0.7619], ["Pt", "2d", 0, 0.5, 0.5]], "relaxed_in": "r²SCAN", "starting_structure": "a calculated one from the Alexandria database"}, "ground_state": {"method": "r²SCAN", "program": "our DFT code", "energy_above_hull_meV_per_atom": 24, "magnetic_order": "ferromagnetic"}, "notes_on_the_results": {"notes": ["The remaining notes are on the crystal's structure and ground state.", "The crystal lies 24 meV per atom above another structure of this formula, one from the Materials Project in space group Pm-3m."]}, "run_times": {"this_property": ["Our DFT code, r²SCAN single point with Bader charges (4 atoms, 5,184 k-points, spin-polarised): 88 s on 16 vCPUs (AMD EPYC)."]}}